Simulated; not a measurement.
{"formula": "PdCuAu", "space_group": "Cmcm", "property": "Bader charges", "method": {"name": "r²SCAN, with Bader's analysis of the density", "program": "our DFT code", "known_error": "In our tests on over 100 crystals, our DFT code's and VASP's mean charges of an element differed by 0.01 e in the median, and by about 0.3 e at most, in perchlorates, where our DFT code's match a calculation with all the electrons."}, "notes": ["A Bader charge is not an oxidation state: in a salt it's usually smaller, and in an alloy it also counts how the atoms share the space.", "Our own script averages the atoms' charges, and gives any maximum of the density on a bond between two like atoms of a non-metal or metalloid to those atoms.", "Electrons between the atoms, as in an electride, count as an atom's unless the density has a maximum there.", "The values leave out spin–orbit coupling."], "values": {"mean_charges_e": {"Pd": -0.13, "Cu": 0.22, "Au": -0.1}, "mean_basin_volumes_Å3": {"Pd": 15.7, "Cu": 11.2, "Au": 17.3}}, "structure": {"cell": {"a": 2.765, "b": 15.675, "c": 4.083}, "sites": [["Pd", "4c", 0, 0.1057, 0.25], ["Cu", "4c", 0, 0.4596, 0.25], ["Au", "4c", 0, 0.2964, 0.25]], "relaxed_in": "r²SCAN", "starting_structure": "a calculated one from the Alexandria database"}, "ground_state": {"method": "r²SCAN", "program": "our DFT code", "energy_above_hull_meV_per_atom": 59, "magnetic_order": "none"}, "notes_on_the_results": {"notes": ["The remaining notes are on the crystal's structure and ground state.", "The crystal's relaxation began in space group P2_1/m with 6 atoms in the primitive cell, and ended within 0.03 Å of the higher symmetry of space group Cmcm."]}, "run_times": {"this_property": ["Our DFT code, r²SCAN single point with Bader charges (6 atoms, 980 k-points): 57 s on 4 vCPUs (Intel Xeon)."]}}